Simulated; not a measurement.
{"formula": "TaCoIrZn", "space_group": "F-43m", "property": "relaxed structure and formation energy", "method": {"name": "r²SCAN", "program": "dft", "known_error": "On magnetic metals in our tests, it missed measured formation enthalpies by 0.08 eV per atom and volumes by 2% on average. Its competing phases and elements may have used any of our builds. Put on one zero, their energies agreed within 0.13 meV per atom in nine of ten, but about one magnetic run in fifty ended in another state."}, "notes": ["A learned potential took the relaxation's first steps, and DFT finished it. No distortion of lower symmetry was looked for, except any that an order of spins or orbitals brings, so the crystal may be unstable against one.", "The values with spin–orbit coupling rest on a further run, with no atom moved and the spins started along c. All the others leave it out.", "The hull is built from a list of measured and predicted phases of these elements, in the same method. Most of those were relaxed by a learned potential and then loosely by DFT, which in a few left the potential's cell as it was.", "In our tests the cohesive energies of 22 transition metals missed by 0.4 eV per atom on average, and a compound carries its elements' errors in proportion.", "The states at the Fermi level are averaged over about 0.1 eV.", "Our list of phases has no other structure of this formula, so none was compared.", "r²SCAN puts the magnetic metals Cr, Fe and Co too low in energy beside many of their compounds, so one that has been made can seem unstable, most of all where that element is among its competing phases. In our tests, the formation energies of CoSb, Co₂P, Zr₂Co, HfCo₂, FeGe, FeSi and Cr₃Si lay about 0.1 to 0.2 eV per atom above measured ones, but those of Pt's alloys with Cr or Fe (CrPt₃, FePt, FePt₃ and Fe₃Pt) lay about as far below."], "caution": "Some of these results are doubtful; see the notes after them.", "values": {"formation_energy_eV_per_atom": -0.448, "energy_above_hull_meV_per_atom": 0, "cohesive_energy_eV_per_atom": 5.77, "band_gap_eV": 0.0, "states_at_fermi_level_per_eV_per_atom": 0.31, "unenhanced_sommerfeld_coefficient_mJ_per_K2_per_mol_of_atoms": 0.72, "density_g_per_cm3": 14.65, "volume_Å3_per_atom": 14.1, "magnetic_order": "antiferromagnetic", "kind_of_order_is_decided_in_this_method": true, "net_moment_μB_per_formula_unit": 0.0, "formation_energy_with_spin_orbit_eV_per_atom": -0.449, "band_gap_with_spin_orbit_eV": 0.0, "states_at_fermi_level_with_spin_orbit_per_eV_per_atom": 0.31, "dimensions_of_bonding": 3, "is_polar": false, "nearest_neighbours_Å": {"Co–Zn": 2.64, "Ta–Co": 2.64, "Ta–Ir": 2.64}, "neighbours": {"Ta": "4 Co at 2.64 Å, 4 Ir at 2.64 Å and 6 Zn at 3.04 Å", "Co": "4 Zn at 2.64 Å, 4 Ta at 2.64 Å and 6 Ir at 3.04 Å", "Ir": "4 Ta at 2.64 Å, 4 Zn at 2.64 Å and 6 Co at 3.04 Å", "Zn": "4 Co at 2.64 Å, 4 Ir at 2.64 Å and 6 Ta at 3.04 Å"}, "lowest_mixture_of_other_formulas": [{"formula": "TaCo2Zn", "space_group": "Fm-3m", "share_of_atoms": 0.5, "formation_energy_eV_per_atom": -0.216, "structure_is_from": "the Materials Project"}, {"formula": "TaIr2Zn", "space_group": "I4/mmm", "share_of_atoms": 0.5, "formation_energy_eV_per_atom": -0.64, "structure_is_from": "Alexandria"}], "energy_above_that_mixture_meV_per_atom": -20}, "structure": {"cell": {"a": 6.087}, "sites": [["Ta", "4a", 0, 0, 0], ["Co", "4c", 0.25, 0.25, 0.25], ["Ir", "4d", 0.75, 0.75, 0.75], ["Zn", "4b", 0.5, 0.5, 0.5]], "relaxed_in": "r²SCAN", "before_relaxation": {"source": "a calculated one from the Alexandria database", "space_group": "I-4m2", "cell": {"a": 4.05, "c": 6.912}, "sites": [["Ta", "2a", 0, 0, 0], ["Co", "2c", 0, 0.5, 0.25], ["Ir", "2d", 0, 0.5, 0.75], ["Zn", "2b", 0, 0, 0.5]]}}, "notes_on_the_results": {"notes": ["The crystal's relaxation moved far from the starting structure.", "The crystal's relaxation began in space group I-4m2 with 4 atoms in the primitive cell, and ended within 0.03 Å of the higher symmetry of space group F-43m.", "The formation energy is relative to bcc Ta, ferromagnetic fcc Co (lower in r²SCAN than its usual form), fcc Ir and hcp Zn.", "Only some starts reach its moments, and DFT often gives such a metal moments that the real one lacks, so this one's may not be real."]}, "run_times": {"relaxation_and_ground_state": ["The learned potential PET-OMat, first guess at the structure, which DFT may not use (4 atoms): 8 s on 4 vCPUs (AMD EPYC).", "r²SCAN single point, 19 runs: from 6 s (4 atoms, 864 k-points, light settings) to 48 s (8 atoms, 768 k-points, spin-polarised) on 4 vCPUs, summing to 4.8 min.", "r²SCAN single point, 5 runs (spin-polarised): from 13 s (8 atoms, 500 k-points, light settings) to 24 s (16 atoms, 216 k-points, light settings) on 16 vCPUs (AMD EPYC), summing to 89 s.", "r²SCAN relaxation, 5 runs (4 atoms, 9×9×9 k-mesh, spin-polarised): from 15 s (2 steps) to 28 s (5 steps) on 4 vCPUs (AMD EPYC), summing to 1.9 min.", "r²SCAN relaxation, 7 runs: from 14 s (8 atoms, 360 k-points, spin-polarised, 5 steps) to 25 s (8 atoms, 375 k-points, spin-polarised, 6 steps) on 16 vCPUs (AMD EPYC), summing to 2.2 min.", "r²SCAN single point with band energies (8 atoms, 768 k-points, bands at 193 k-points, spin-polarised): 26 s on 16 vCPUs (AMD EPYC).", "r²SCAN single point with density of states (8 atoms, 245 k-points, 1,960-point k-mesh for the density of states, spin-polarised): 15 s on 16 vCPUs (AMD EPYC).", "r²SCAN+SOC single point with density of states (8 atoms, 245 k-points, 1,960-point k-mesh for the density of states): 47 s on 16 vCPUs (AMD EPYC).", "Together these used 1.8 vCPU-hours."]}}